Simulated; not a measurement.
{"formula": "Ca2Pd2AgIn5", "space_group": "P4/mbm", "property": "optical response and colour of a metal", "method": {"name": "r²SCAN", "program": "dft", "known_error": "In our tests on 21 metals, its reflectance near 633 nm missed the measured one by 4 percentage points in the median, but by 19 to 28 in copper, TiN and AuAl₂, and in an earlier test by 38 in VN."}, "notes": ["The spectrum is that of independent particles, without local fields or spin–orbit coupling. The free electrons' damping isn't calculated, but taken as 0.1 eV. The transitions between bands are smeared by 0.1 eV, and their lifetimes, which would smooth peaks and dips, are left out.", "A reflectance is a flat surface's at normal incidence, and the colour is that of its mirror reflection in daylight. They and ε are means over polarisations. The film is free-standing and has that mean ε, and the sunlight is AM1.5G. The sphere is far smaller than the wavelength, and a value for a range is a mean over photon energy.", "The lowest plasmon is taken as the first energy at which ε₁ rises through zero with an ε₂ under 2, or under 5 if that zero is sharp. The strongest peak of energy loss can lie far higher. Over 8 eV ε₁ often grazes zero, so the plasmon can be many eV wide, and another zero could have counted. Its energy hasn't been tested against measurement."], "values": {"unscreened_plasma_energy_of_free_electrons_eV": 4.94, "least_unscreened_plasma_energy_over_polarisations_eV": 4.53, "polarisation_of_plasmon_and_onset": "along c", "lowest_plasmon_eV": 11.36, "interband_onset_eV": null, "reflectance_percent": {"450 nm": 63, "550 nm": 71, "633 nm": 72, "650 nm": 72}, "permittivity_at_633_nm": {"ε1": -14, "ε2": 15}, "interband_ε2": {"0.5 eV": 102, "0.75 eV": 65, "1 eV": 37, "1.25 eV": 27, "1.5 eV": 20, "2 eV": 14, "3 eV": 6.8, "5 eV": 5.2}, "plasmonic_quality_−ε1/ε2_at_633_nm": 0.92, "colour_CIELAB": {"L*": 87, "a*": -1, "b*": 6, "C*": 6}, "sunlight_absorbed_by_an_opaque_piece_percent": 26, "daylight_through_a_10_nm_film_percent": 30, "width_of_hyperbolic_range_eV": 0.0, "absorption_of_a_small_sphere_in_water_um2_per_um3": {"400 to 700 nm": 23, "700 to 1350 nm": 3.4}, "mean_interband_ε2_from_800_to_2500_nm": 45}, "structure": {"cell": {"a": 10.193, "c": 4.311}, "sites": [["Ca", "4g", 0.1795, 0.6795, 0], ["Pd", "4g", 0.3833, 0.8833, 0], ["Ag", "2a", 0, 0, 0], ["In", "2c", 0, 0.5, 0.5], ["In", "8j", 0.0633, 0.2036, 0.5]], "relaxed_in": "r²SCAN", "starting_structure": "a calculated one from the Alexandria database"}, "ground_state": {"method": "r²SCAN", "program": "dft", "energy_above_hull_meV_per_atom": 78, "magnetic_order": "none"}, "notes_on_the_results": {"notes": ["The free electrons' plasma energy is 4.94 eV (4.5 across c and 5.7 along c). The plasmon is given for light polarised along c, where the crystal conducts best. With the transitions between bands, the lowest plasmon lies at 11.36 eV, where that polarisation's ε₁ rises through zero and ε₂, with the free electrons' part, is 0.78.", "For light polarised along c, the ε₂ of the transitions between bands is already over 1 at 0.3 eV, the lowest energy that is looked at, so no onset is given. A clear window, in which it stays under 1 just above the plasmon, is looked for only where the plasmon lies under 5 eV.", "At 633 nm, by axis, ε is −13 + 18i across c and −16 + 9.3i along c. Depending on the polarisation, it reflects 69% across c and 79% along c, a contrast of 11 points by the unrounded values.", "The absorption of a small sphere of it in water has no strong, clear peak between 0.5 and 5 eV, but rises to 95 μm² per μm³ by 5 eV. The sphere's plasmon needs ε₁ near −3.5 and a small ε₂."]}, "run_times": {"this_property": ["r²SCAN single point with independent-particle optics (20 atoms, 126 k-points, 63-point k-mesh for the optics, 310 bands, k·p interpolation between the k-points): 4.5 min on 4 vCPUs (Intel Xeon)."]}}